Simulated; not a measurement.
{"material": "amorphous SiO₂/largely crystalline HfO₂ with an oxide layer of 50% Dy and 50% Ge", "family": "dipole layers between amorphous silica and largely crystalline hafnia", "design": {"dopant": "Ge", "codopant": "Dy", "share": 50}, "added_cations_1e14_per_cm2": {"Dy": 3.63, "Ge": 3.63}, "method": "Learned potentials made this structure. NEP89 quenched the two films, and PET-MAD relaxed them, and then, with every mass set to 25 u, melted the middle of the stack at 5000 K, held it at 3200 K for 4.5 ps, cooled it to 1400 K in 9 ps and then to 100 K, and relaxed it. r²SCAN in our DFT code at 500 eV (PAW, Γ point, dipole correction) then relaxed it for up to 12 steps, towards 0.12 eV/Å. Atoms tagged 0 stayed where the potentials put them, and those tagged 2 moved as one body. The undoped stacks' and crystalline oxides' values were calculated beforehand in our DFT code, with the same PAW files. A threshold shift is the vacuum step of a blank, which is the same stack with a layer of HfO₂, less this stack's. The learned potential is poor for open 4f shells, so it melted Y in place of Dy, and only the DFT relaxation tells the two apart. There Dy is trivalent, with its 4f electrons held in the core, so their levels are left out of the gap.", "check_against_measurements": "This method missed its check: for six elements, differences between mean shifts were 0.32 V off, where 0.25 was allowed and predicting no change gives 0.44. That supports a large change's direction, and not its size. The other quantities are unchecked. Measured with Dy alone, in other stacks: about −0.25 V from a 1 nm cap, of which an unknown share reached the interface (Van Elshocht et al., Journal of Vacuum Science and Technology B 27, 209, 2009). No measured shift was compared for Ge.", "limits": "There is no silicon channel, gate metal or fixed charge, and the layer was put at the interface by hand. The potentials have no explicit long-range electrostatics. PET-MAD's energies favour large dipoles more than r²SCAN's do, so it probably exaggerates differences between layers. The slab's free faces can set its gap. The melt's height is fixed by an assumed volume for each oxide, which the added thickness mostly repeats.", "note": "This is one small glass. Its step scatters from glass to glass by 0.6 to 1.2 V, depending on the layer, so only the mean of many is a prediction. A state's shares are as our DFT code divides it among the atoms, and another division would give other shares.", "caution": "Some of these results are doubtful; see the notes after them.", "zero_of_the_shifts": "The blank only adds HfO₂ to HfO₂, which should shift nothing, yet its vacuum step lies 0.26 ± 0.05 V from that of the stack with no layer, for an unknown cause. So the zero of these shifts is unsure by about that much, and those from the blank were mostly more negative than the measured ones. This layer's mean shift is negative from the blank and positive from the stack with no layer, so the calculation doesn't show which way it moves a threshold.", "threshold_shift_of_all_cells_V": {"mean": -0.188, "standard_error": 0.068, "cells": 127, "mean_from_the_stack_with_no_layer": 0.074}, "r2SCAN": {"vacuum_step_hafnia_less_silica_eV": -0.196, "slab_gap_eV": 3.75, "highest_filled_state_shares": {"O": 0.95, "Si": 0.0, "Hf": 0.05, "Dy": 0.0, "Ge": 0.0}, "lowest_empty_state_shares": {"O": 0.6, "Si": 0.1, "Hf": 0.01, "Dy": 0.02, "Ge": 0.27}, "threshold_shift_V": -1.389, "largest_force_left_eV_per_angstrom": 0.105, "dopants": {"Dy": {"effective_coordination_number": 5.4, "oxygen_bond_angstrom": 2.264, "share_of_its_oxygens_on_Si": 0.5, "share_of_its_oxygens_on_Hf": 0.45}, "Ge": {"effective_coordination_number": 3.92, "oxygen_bond_angstrom": 1.754, "share_of_its_oxygens_on_Si": 0.5, "share_of_its_oxygens_on_Hf": 0.38}}, "Si_O_Si_bridges": 41, "oxygens_on_one_Si": 14, "O_O_bonds": 0}, "structure_from_the_learned_potentials": {"cell_angstrom": [10.5, 10.5, 29.0], "elements": "O O Si O O O O Si O O O Si O O O Si O Si Si O O O O O O O Si O Si Si O O O Si O O Si O Si O Si O O O O Si O O Si O Si O O O O Si O O Si O O Si Si O O Si Si O Si Si O O O Hf O Hf O Hf Hf Hf Hf Hf O O O O O Hf O O O O O O O Hf O Hf O Hf O Hf O O Hf O Hf O Hf O O O Hf O O O O Hf O O O O O Hf O Hf Hf O O O Hf O Hf O O O O Hf O Hf O O O O O Dy O Dy Ge O Dy Dy O O O Ge Ge O O O Ge O O O O O", "tags": "0111011001111001111101001101100101010000011001100000110001111011000011011112221212222212111212112221222111221211112221221212112112111111222221211111111111111111111111", "positions_angstrom": [[8.967, 6.445, 8.132], [1.578, 1.795, 12.168], [2.577, 2.899, 11.547], [5.072, 6.76, 9.671], [9.405, 0.626, 8.018], [9.134, 6.627, 12.152], [9.173, 4.902, 10.211], [9.169, 3.607, 6.263], [5.308, 5.463, 5.304], [6.064, 3.051, 14.393], [8.733, 9.351, 12.364], [8.894, 7.911, 13.111], [2.969, 9.95, 9.92], [7.286, 8.563, 7.895], [1.901, 3.538, 7.545], [0.598, 0.566, 11.868], [8.264, 0.333, 10.315], [2.064, 4.371, 8.918], [9.555, 10.397, 9.424], [9.61, 1.339, 12.38], [4.008, 9.13, 7.384], [3.645, 4.721, 9.092], [6.119, 5.39, 7.737], [0.86, 5.498, 8.805], [4.514, 10.258, 11.947], [6.914, 0.916, 12.522], [3.455, 10.267, 8.38], [8.587, 3.984, 12.463], [4.47, 8.758, 12.78], [6.698, 5.622, 6.185], [3.082, 10.198, 5.223], [0.345, 0.363, 10.285], [2.336, 0.606, 7.556], [8.216, 0.317, 11.93], [7.866, 4.524, 5.838], [9.97, 7.807, 14.286], [9.377, 0.523, 6.391], [7.292, 7.122, 5.829], [1.704, 3.716, 5.942], [3.676, 7.601, 5.089], [1.979, 0.696, 5.961], [0.833, 9.845, 12.78], [5.476, 7.826, 11.926], [3.804, 6.419, 7.269], [4.608, 0.813, 8.903], [2.182, 3.976, 14.248], [2.376, 5.433, 14.963], [8.884, 2.026, 5.939], [8.414, 7.812, 8.806], [9.402, 3.874, 7.848], [4.685, 5.792, 8.46], [0.396, 0.261, 5.814], [1.789, 3.553, 10.297], [7.314, 8.041, 16.418], [2.661, 4.949, 5.379], [9.754, 5.168, 8.753], [0.123, 4.007, 5.581], [0.129, 9.868, 16.363], [7.382, 3.443, 15.201], [6.806, 5.549, 11.395], [7.543, 7.609, 10.167], [7.172, 8.71, 6.262], [8.409, 5.308, 11.565], [3.876, 2.041, 11.085], [8.358, 9.813, 5.892], [4.127, 9.036, 5.768], [3.829, 6.07, 5.686], [2.122, 2.226, 5.385], [6.202, 6.946, 10.802], [4.099, 0.521, 10.528], [5.762, 9.239, 5.596], [9.641, 8.796, 9.161], [5.584, 1.865, 18.321], [7.24, 3.128, 18.639], [0.488, 2.116, 16.532], [3.848, 9.395, 22.376], [0.347, 5.514, 23.856], [2.095, 1.558, 23.48], [3.934, 8.272, 18.667], [7.344, 4.151, 22.386], [5.638, 5.753, 19.802], [2.097, 6.811, 23.484], [9.086, 5.561, 21.905], [7.348, 7.959, 23.911], [9.084, 0.31, 21.893], [0.346, 7.957, 23.907], [3.873, 9.617, 20.247], [0.346, 4.148, 22.382], [7.35, 1.656, 20.091], [0.28, 9.701, 20.096], [5.541, 4.367, 18.323], [5.599, 8.281, 22.096], [2.716, 0.21, 15.205], [2.095, 5.56, 21.901], [7.428, 6.922, 19.978], [0.207, 8.715, 18.054], [7.344, 2.706, 23.909], [7.346, 9.397, 22.376], [9.093, 3.035, 22.093], [9.229, 5.936, 19.745], [9.095, 8.281, 22.092], [0.345, 9.396, 22.378], [7.34, 0.264, 23.851], [8.905, 4.555, 18.329], [7.247, 8.37, 18.533], [2.792, 1.475, 17.811], [9.092, 1.56, 23.479], [5.594, 3.034, 22.095], [2.136, 0.43, 19.694], [5.597, 5.563, 21.903], [3.784, 1.647, 20.13], [2.886, 6.454, 17.813], [0.158, 3.374, 18.257], [2.822, 2.867, 15.243], [3.848, 0.261, 23.849], [2.098, 3.031, 22.09], [0.346, 2.704, 23.902], [9.148, 0.624, 19.821], [5.593, 0.311, 21.891], [3.846, 7.956, 23.907], [7.263, 4.411, 20.292], [2.096, 8.281, 22.092], [7.19, 0.062, 15.222], [5.598, 6.81, 23.489], [9.045, 2.021, 18.305], [3.953, 3.04, 18.694], [5.594, 1.557, 23.479], [5.529, 9.602, 18.285], [3.886, 4.382, 20.277], [0.338, 0.263, 23.849], [5.615, 0.487, 19.795], [8.69, 2.428, 14.652], [2.15, 5.649, 19.75], [7.315, 9.631, 20.237], [0.307, 4.468, 20.181], [0.574, 1.714, 19.605], [7.343, 5.514, 23.867], [9.095, 6.811, 23.488], [3.843, 2.703, 23.909], [3.846, 4.148, 22.383], [2.093, 0.308, 21.896], [2.15, 4.044, 18.377], [3.846, 5.513, 23.858], [3.789, 6.921, 20.127], [2.926, 3.903, 12.776], [1.459, 8.935, 14.612], [0.319, 4.961, 16.768], [9.016, 0.864, 16.39], [1.76, 5.929, 16.564], [5.239, 9.223, 14.198], [5.432, 1.102, 14.015], [9.113, 6.468, 15.987], [3.072, 8.228, 13.228], [7.455, 7.708, 13.846], [7.369, 2.742, 16.639], [2.103, 1.488, 16.18], [6.804, 8.874, 14.996], [9.084, 7.324, 18.078], [5.593, 7.129, 18.294], [0.922, 7.474, 16.399], [9.636, 2.963, 13.33], [8.855, 9.896, 18.212], [7.928, 4.936, 15.177], [0.595, 6.938, 19.465], [0.585, 3.723, 13.867], [2.176, 9.33, 18.309]]}, "structure_after_r2SCAN": {"cell_angstrom": [10.5, 10.5, 29.0], "elements": "O O Si O O O O Si O O O Si O O O Si O Si Si O O O O O O O Si O Si Si O O O Si O O Si O Si O Si O O O O Si O O Si O Si O O O O Si O O Si O O Si Si O O Si Si O Si Si O O O Hf O Hf O Hf Hf Hf Hf Hf O O O O O Hf O O O O O O O Hf O Hf O Hf O Hf O O Hf O Hf O Hf O O O Hf O O O O Hf O O O O O Hf O Hf Hf O O O Hf O Hf O O O O Hf O Hf O O O O O Dy O Dy Ge O Dy Dy O O O Ge Ge O O O Ge O O O O O", "tags": "0111011001111001111101001101100101010000011001100000110001111011000011011112221212222212111212112221222111221211112221221212112112111111222221211111111111111111111111", "positions_angstrom": [[8.967, 6.445, 8.132], [1.589, 1.742, 12.137], [2.578, 2.862, 11.534], [5.081, 6.77, 9.654], [9.405, 0.626, 8.018], [9.118, 6.575, 12.146], [9.175, 4.879, 10.203], [9.169, 3.607, 6.263], [5.308, 5.463, 5.304], [6.076, 2.974, 14.456], [8.703, 9.303, 12.383], [8.873, 7.851, 13.116], [2.984, 9.932, 9.917], [7.286, 8.563, 7.895], [1.901, 3.538, 7.545], [0.595, 0.52, 11.869], [8.27, 0.271, 10.307], [2.06, 4.365, 8.923], [9.565, 10.376, 9.416], [9.606, 1.296, 12.338], [4.008, 9.13, 7.384], [3.64, 4.726, 9.09], [6.119, 5.39, 7.737], [0.86, 5.498, 8.805], [4.535, 10.233, 11.939], [6.922, 0.916, 12.488], [3.455, 10.267, 8.38], [8.565, 3.915, 12.432], [4.479, 8.725, 12.768], [6.698, 5.622, 6.185], [3.082, 10.198, 5.223], [0.36, 0.309, 10.281], [2.336, 0.606, 7.556], [8.214, 0.271, 11.924], [7.866, 4.524, 5.838], [9.953, 7.747, 14.286], [9.377, 0.523, 6.391], [7.292, 7.122, 5.829], [1.704, 3.716, 5.942], [3.676, 7.601, 5.089], [1.979, 0.696, 5.961], [0.804, 9.826, 12.823], [5.501, 7.821, 11.906], [3.804, 6.419, 7.269], [4.608, 0.813, 8.903], [2.166, 3.9, 14.229], [2.366, 5.345, 14.953], [8.884, 2.026, 5.939], [8.414, 7.812, 8.806], [9.402, 3.874, 7.848], [4.685, 5.792, 8.46], [0.396, 0.261, 5.814], [1.793, 3.517, 10.279], [7.337, 7.944, 16.41], [2.661, 4.949, 5.379], [9.754, 5.168, 8.753], [0.123, 4.007, 5.581], [0.168, 9.75, 16.373], [7.421, 3.344, 15.23], [6.8, 5.522, 11.356], [7.552, 7.608, 10.163], [7.172, 8.71, 6.262], [8.397, 5.256, 11.557], [3.884, 2.019, 11.074], [8.358, 9.813, 5.892], [4.127, 9.036, 5.768], [3.829, 6.07, 5.686], [2.122, 2.226, 5.385], [6.214, 6.934, 10.79], [4.112, 0.502, 10.531], [5.762, 9.239, 5.596], [9.658, 8.781, 9.124], [5.62, 1.717, 18.332], [7.278, 2.981, 18.656], [0.505, 1.994, 16.528], [3.883, 9.238, 22.379], [0.382, 5.357, 23.859], [2.13, 1.402, 23.482], [3.966, 8.125, 18.677], [7.379, 3.994, 22.389], [5.671, 5.606, 19.808], [2.132, 6.654, 23.487], [9.122, 5.404, 21.907], [7.384, 7.802, 23.914], [9.119, 0.153, 21.896], [0.381, 7.8, 23.909], [3.912, 9.47, 20.248], [0.381, 3.991, 22.384], [7.389, 1.503, 20.096], [0.312, 9.549, 20.085], [5.572, 4.225, 18.329], [5.634, 8.124, 22.098], [2.715, 0.1, 15.178], [2.13, 5.403, 21.903], [7.468, 6.773, 19.98], [0.237, 8.594, 18.063], [7.379, 2.549, 23.911], [7.381, 9.24, 22.379], [9.128, 2.878, 22.095], [9.264, 5.79, 19.755], [9.13, 8.124, 22.095], [0.38, 9.239, 22.38], [7.376, 0.107, 23.853], [8.936, 4.415, 18.346], [7.283, 8.227, 18.544], [2.84, 1.341, 17.777], [9.127, 1.403, 23.481], [5.629, 2.877, 22.097], [2.179, 0.283, 19.701], [5.632, 5.406, 21.905], [3.813, 1.501, 20.125], [2.919, 6.319, 17.809], [0.187, 3.244, 18.266], [2.796, 2.764, 15.194], [3.883, 0.104, 23.852], [2.133, 2.874, 22.092], [0.381, 2.547, 23.904], [9.185, 0.479, 19.827], [5.628, 0.154, 21.893], [3.882, 7.798, 23.909], [7.298, 4.264, 20.295], [2.131, 8.124, 22.095], [7.22, -0.034, 15.185], [5.633, 6.653, 23.492], [9.088, 1.882, 18.321], [3.986, 2.899, 18.696], [5.629, 1.4, 23.482], [5.56, 9.461, 18.283], [3.919, 4.237, 20.274], [0.373, 0.106, 23.852], [5.648, 0.338, 19.798], [8.697, 2.315, 14.633], [2.187, 5.505, 19.758], [7.353, 9.479, 20.233], [0.346, 4.318, 20.18], [0.62, 1.557, 19.602], [7.378, 5.357, 23.869], [9.13, 6.654, 23.491], [3.878, 2.546, 23.911], [3.881, 3.99, 22.386], [2.128, 0.151, 21.899], [2.185, 3.899, 18.374], [3.881, 5.356, 23.861], [3.819, 6.776, 20.132], [2.911, 3.864, 12.759], [1.464, 8.834, 14.609], [0.34, 4.849, 16.792], [9.056, 0.747, 16.404], [1.779, 5.812, 16.572], [5.247, 9.157, 14.193], [5.484, 1.024, 14.028], [9.159, 6.383, 15.991], [3.076, 8.191, 13.188], [7.436, 7.621, 13.835], [7.428, 2.629, 16.657], [2.121, 1.381, 16.16], [6.808, 8.779, 14.998], [9.119, 7.192, 18.083], [5.632, 6.984, 18.31], [0.932, 7.35, 16.389], [9.616, 2.906, 13.32], [8.883, 9.771, 18.206], [8.013, 4.82, 15.171], [0.635, 6.787, 19.457], [0.571, 3.667, 13.831], [2.215, 9.185, 18.311]]}, "notes_on_the_results": {"known_limit": "Where our DFT code holds a lanthanide's 4f shell in the core, it uses pslibrary's PAW files with an added f projector. That projector was set by agreement with VASP, so a repeat in VASP isn't wholly independent. "}, "run_times": ["melt and quench of 2 cells with the learned potential PET-MAD, 64 runs (166 atoms): 1,964 to 5,375 s each on 4 vCPUs (AMD EPYC, Intel Xeon).", "r²SCAN relaxation in our DFT code, 128 runs (166 atoms): 105 to 1,311 s each on 16 vCPUs (AMD EPYC, Intel Xeon).", "HSE06 single point in our DFT code, 4 runs (166 atoms): 472 to 553 s each on 16 vCPUs (AMD EPYC)."]}